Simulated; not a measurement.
{"formula": "ZrH2Se", "space_group": "R3m", "property": "spin–orbit splittings at the band edges", "method": {"name": "r²SCAN with spin–orbit coupling", "program": "dft", "known_error": "In our tests on 11 semiconductors with no atom heavier than tellurium, r²SCAN's split-off energies were typically 5% under the measured ones (in Carrier and Wei, arXiv:cond-mat/0403409), while its gaps are usually too narrow, and its spin splittings have had only one test against measurement (Sakano et al., arXiv:1205.3005)."}, "notes": ["The bands, and so the gap, were made self-consistent with spin–orbit coupling, with no atom moved.", "Coordinates of k are in the reciprocal axes of the conventional cell."], "values": {"r²SCAN_gap_without_the_coupling_eV": 0.61, "r²SCAN_gap_with_the_coupling_eV": 0.57, "valence_top_at": "near k = (0.03, 0.01, 1.47)", "conduction_bottom_at": "near k = (0.12, 0.12, 1.5)", "valence_spin_splitting_meV": 55, "valence_spin_splitting_coefficient_α_eV_Å": 0.5, "conduction_spin_splitting_meV": 37}, "structure": {"cell": {"a": 3.512, "c": 13.891}, "sites": [["Zr", "3a", 0, 0, 0], ["H", "3a", 0, 0, 0.313], ["H", "3a", 0, 0, 0.6122], ["Se", "3a", 0, 0, 0.7969]], "relaxed_in": "r²SCAN", "starting_structure": "a calculated one from the Alexandria database"}, "ground_state": {"method": "r²SCAN", "program": "dft", "energy_above_hull_meV_per_atom": 0, "magnetic_order": "none"}, "notes_on_the_results": {"notes": ["Without the coupling, neither edge is a threefold level that lies clear of the other bands, so no split-off energy is given.", "Spins at the valence edge: the band's two branches lie 55 meV apart. The edge lies 0.064 Å⁻¹ from the zone-boundary point k = (0, 0, 1.5), where time reversal makes them meet, and 23 meV higher than the band there. Near that point they part by 2αk, with a linear coefficient α of 0.50 eV Å across [0 0 1] and next to nothing along it. The spins circle round the point at right angles to k, in Rashba's pattern. Their component along any one axis makes up at most 50% of their squared length, with each direction of k weighted by its splitting squared. Rashba's pattern makes up 100% of the spins' squared length, with the same weights.", "Spins at the conduction edge: the band's two branches lie 37 meV apart. The edge is a valley away from the k-points at which time reversal makes them meet, so it has no linear coefficient.", "The remaining notes are on the crystal's structure and ground state.", "At its size, the gap in r²SCAN is typically 20 to 40% too narrow, by our tests, and can be under half the real one."]}, "run_times": {"this_property": ["r²SCAN+SOC single point with band energies (4 atoms, 320 k-points, with a search for the band edges over many further k-points): 9 s on 4 vCPUs (AMD EPYC)."]}}